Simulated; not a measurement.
{"formula": "LuNbO4", "space_group": "C2/m", "property": "electronic permittivity and Born charges", "method": {"name": "HSE06 perturbation theory, with the ions held, on the structure from r²SCAN", "program": "dft", "known_error": "In our tests of HSE06 on 19 crystals without moments, the electronic permittivity was typically 2% from the measured one, and at worst 35% too low."}, "notes": ["The indices and the reflectance, at normal incidence, hold well below the gap and above the vibrations, and the polarisability is by Clausius and Mossotti's relation. A single permittivity is a mean over directions, and the single index and the reflectance follow from the mean electronic permittivity. The principal indices are listed lowest first, and the birefringence is their spread.", "Tensors have x along a and y in the plane of a and b, and a Born tensor is that of the atom at its site's listed position, with a row for each direction of the field. An element's sites are numbered in the structure's order.", "The structure's stability wasn't tested in HSE06.", "The remaining notes are on the crystal's structure and ground state.", "In a wide-gap oxide of Ti, V, Nb, Ta, Mo or W, the gap in r²SCAN is typically 0 to 15% below the measured edge of absorption, by our tests."], "values": {"electronic_permittivity": 3.78, "refractive_index": 1.94, "principal_refractive_indices": [1.875, 1.958, 2.0], "birefringence": 0.125, "reflectance_below_the_gap": 0.103, "electronic_polarisability_Å3_per_formula_unit": 10.2, "electronic_permittivity_tensor": [[3.64, 0, 0.15], [0, 4.0, 0], [0.15, 0, 3.71]], "born_charges_e": [{"site": "Lu", "mean": 3.95, "tensor": [[4.15, 0, -0.32], [0, 3.42, 0], [0.05, 0, 4.27]]}, {"site": "Nb", "mean": 6.11, "tensor": [[5.33, 0, 0.95], [0, 7.38, 0], [0.54, 0, 5.64]]}, {"site": "O1", "mean": -2.46, "tensor": [[-4.1, 0, -0.59], [0, -1.07, 0], [-0.71, 0, -2.22]]}, {"site": "O2", "mean": -2.29, "tensor": [[-0.89, 0, -0.3], [0, -1.14, 0], [-0.09, 0, -4.83]]}, {"site": "O3", "mean": -2.5, "tensor": [[-2.71, 0, 0.33], [0, -2.91, 0], [0.22, 0, -1.87]]}, {"site": "O4", "mean": -2.82, "tensor": [[-1.78, 0, -0.07], [0, -5.68, 0], [0, 0, -0.98]]}]}, "structure": {"cell": {"a": 13.281, "b": 3.954, "c": 7.047, "beta": 106.57}, "sites": [["Lu", "4i", 0.1962, 0, 0.2915], ["Nb", "4i", 0.0987, 0, 0.7102], ["O", "4i", 0.0496, 0, 0.3675], ["O", "4i", 0.1332, 0, 0.9779], ["O", "4i", 0.243, 0, 0.6415], ["O", "4i", 0.3753, 0, 0.3069]], "relaxed_in": "r²SCAN", "starting_structure": "a calculated one from the Materials Project"}, "ground_state": {"method": "r²SCAN", "program": "dft", "energy_above_hull_meV_per_atom": 85, "magnetic_order": "none"}, "notes_on_the_results": {"notes": ["The remaining notes are on the crystal's structure and ground state.", "The crystal lies 85 meV per atom above another structure of this formula, one from the Materials Project in space group C2/c."]}, "run_times": {"this_property": ["HSE06 single point (12 atoms, 16 k-points): 10 s on 16 vCPUs (AMD EPYC).", "HSE06 DFPT permittivity and Born charges with their ground state (12 atoms, 16 k-points, further k-points of its own for the field's response): 53 s on 16 vCPUs (AMD EPYC).", "Together these used 17 vCPU-minutes."]}}